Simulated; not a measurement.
{"formula": "CaSnS2F", "space_group": "P4/nmm", "property": "lattice thermal conductivity", "of": {"temperature_K": 300}, "method": {"name": "the phonons' Boltzmann equation with three-phonon, four-phonon and isotope scattering but none by electrons, and wave-like tunnelling between branches, on forces from r²SCAN+rVV10", "program": "The DFT code, phono3py 4.13 and FourPhonon 1.3, with our own scripts for the force constants", "known_error": "In our test on six metals, against the lattice's part in published calculations that have the electrons' scattering, three came within 15% and three were about 2 to 4 times too high, and four carbides and nitrides that we checked for their high values were 4 to 9 times too high."}, "notes": ["The crystal is taken as perfectly ordered, and any mixing of its elements on one kind of site, as in a solid solution, would usually lower the conductivity, and greatly if their masses differ widely.", "The conductivity is a mean over directions, for the perfect lattice as it is at 0 K, whether or not that survives to this temperature.", "The force constants were fitted to the forces in 82 randomly displaced supercells, without the long-range forces of Born charges, which need a gap.", "Across weak bonds the value is the least sure: in three layered crystals, other random supercells moved it by 11 to 24%, and the ratio of the best direction to the worst by up to 37%.", "The strongest bonds set the cubic forces' share, which says little of a loosely held atom.", "The carriers' medians are weighted by the heat that each mode carries, and that of the free path needn't be the product of the other two. These medians follow whichever modes still carry the heat, so more scattering can raise them.", "The carriers' speed along a direction is only its part that way, and the figures that name no direction are of the mean.", "Branches are counted from the lowest at each wavevector.", "The phonons' mesh has 1,125 wavevectors, and a listed mode's share of the heat is that of all its equivalent wavevectors together. The modes nearest Γ also stand for the longer waves that the mesh misses, so their shares, and those of the lowest frequencies, depend on the mesh.", "Tunnelling between branches is in the conductivity, and is left out of the shares of the heat and of the medians.", "An element's sites are numbered in the order in which the structure lists them.", "The heat capacity and the diffusivity too are the vibrations' alone.", "The supercells' electrons are smeared by 0.2 eV, which weakens any anomaly that comes from the Fermi surface.", "Wavevectors q are in the reciprocal axes of the conventional cell.", "The values leave out spin–orbit coupling."], "values": {"conductivity_W_per_m_K": 4.3, "conductivity_by_axis_W_per_m_K": {"a": 6.0, "b": 6.0, "c": 0.92}, "isotopically_pure_conductivity_W_per_m_K": 4.4, "conductivity_in_100_nm_grains_W_per_m_K": 3.5, "conductivity_by_axis_within_one_100_nm_grain_W_per_m_K": {"a": 5.0, "b": 5.0, "c": 0.5}, "frequency_below_which_heat_is_carried_in_100_nm_grains_cm-1": {"50%": 107, "90%": 228}, "percent_of_heat_by_the_lowest_three_branches_in_100_nm_grains": 25, "lattice_thermal_diffusivity_mm2_per_s": 2.3, "isochoric_heat_capacity_MJ_per_m3_K": 1.91, "heat_carriers": {"median_free_path_nm": 10, "median_speed_km_per_s": 2.6, "median_lifetime_ps": 3.6, "percent_of_heat_capacity_that_carries_half_the_heat": 3.9}, "heat_carriers_along_the_best_direction": {"median_speed_km_per_s": 2.3, "median_lifetime_ps": 3.5, "percent_of_heat_capacity_that_carries_half_the_heat": 2.7}, "heat_carriers_along_the_worst_direction": {"median_speed_km_per_s": 1.6, "median_lifetime_ps": 61, "percent_of_heat_capacity_that_carries_half_the_heat": 0.05}, "frequency_below_which_heat_is_carried_cm-1": {"50%": 91, "90%": 213}, "percent_of_heat_by_frequency_cm-1": {"0 to 50": 31, "50 to 100": 23, "100 to 150": 19, "150 to 200": 16, "200 to 250": 5, "250 to 300": 3, "over 300": 3}, "percent_of_heat_by_branch": {"1": 15, "2": 8, "3": 11, "4": 6, "5": 8, "6": 7, "7 to 30": 46}, "modes_that_carry_the_most_heat": [{"branch": 3, "at": "q = (1/15, 0, 0)", "equivalent_wavevectors": 4, "frequency_cm-1": 34, "speed_km_per_s": 5.5, "lifetime_ps": 28, "percent_of_heat": 3.1}, {"branch": 3, "at": "q = (1/15, 0, 1/5)", "equivalent_wavevectors": 8, "frequency_cm-1": 37, "speed_km_per_s": 5.2, "lifetime_ps": 19, "percent_of_heat": 3.0}, {"branch": 1, "at": "q = (1/15, 0, 1/5)", "equivalent_wavevectors": 8, "frequency_cm-1": 18, "speed_km_per_s": 2.3, "lifetime_ps": 68, "percent_of_heat": 2.0}, {"branch": 3, "at": "q = (0, 0, 1/5)", "equivalent_wavevectors": 2, "frequency_cm-1": 18, "speed_km_per_s": 3.5, "lifetime_ps": 85, "percent_of_heat": 1.4}, {"branch": 2, "at": "q = (1/15, 1/15, 1/5)", "equivalent_wavevectors": 8, "frequency_cm-1": 32, "speed_km_per_s": 3.3, "lifetime_ps": 25, "percent_of_heat": 1.4}, {"branch": 1, "at": "q = (1/15, 0, 0)", "equivalent_wavevectors": 4, "frequency_cm-1": 13, "speed_km_per_s": 2.5, "lifetime_ps": 58, "percent_of_heat": 1.4}, {"branch": 4, "at": "q = (1/15, 0, 2/5)", "equivalent_wavevectors": 8, "frequency_cm-1": 38, "speed_km_per_s": 4.0, "lifetime_ps": 18, "percent_of_heat": 1.2}, {"branch": 2, "at": "q = (1/15, 1/15, 0)", "equivalent_wavevectors": 4, "frequency_cm-1": 31, "speed_km_per_s": 3.4, "lifetime_ps": 31, "percent_of_heat": 1.1}], "heat_capacity_weighted_anharmonic_linewidth_percent_of_frequency": 2.4, "cubic_forces_at_classical_thermal_displacements_percent_of_harmonic": 21, "four_phonon_percent_of_heat_carrying_phonons_scattering": 11, "tunnelling_percent_of_conductivity": 5}, "structure": {"origin_choice": 2, "cell": {"a": 3.761, "c": 14.019}, "sites": [["Ca", "2c", 0.25, 0.25, 0.0967], ["Sn", "2c", 0.25, 0.25, 0.6426], ["S", "2c", 0.25, 0.25, 0.396], ["S", "2c", 0.25, 0.25, 0.814], ["F", "2a", 0.75, 0.25, 0]], "relaxed_in": "r²SCAN+rVV10", "starting_structure": "a calculated one from the Alexandria database"}, "ground_state": {"method": "r²SCAN+rVV10", "program": "dft", "energy_above_hull_meV_per_atom": 45, "magnetic_order": "none"}, "notes_on_the_results": {"notes": ["In r²SCAN+rVV10 the crystal has no gap, or one of under 0.1 eV. Heat that electrons carry, which is most of a good metal's, is left out, and so is their scattering of phonons. In our test, InAs, InSb and black phosphorus, whose calculated gaps are under 0.1 eV, came within 13% of their measured conductivities. Cu, TiC and θ-TaN came within 15% of the lattice's part in published calculations that have that scattering, but W was 4 times as high. Al was about 2 to 3.5 times as high as published even without it. TiN, HfN, TaC and NbC, which were checked for their high values, were 4 to 9 times as high as published lattice parts.", "The conductivity would be 15% higher without four-phonon scattering, and 3% lower in the relaxation-time approximation.", "Our own correction for the longest sound waves, which phono3py's mesh samples poorly, gives 6% of the conductivity.", "The grains' walls are taken to scatter every phonon. The conductivity in grains includes 0.20 W/(m K) of tunnelling, which was calculated again with the walls' scattering added to the modes' widths. The values by axis within one grain include tunnelling.", "Tunnelling isn't calculated again for the mean values without four-phonon scattering and with one isotope of each element, but is held at 0.20 W/(m K).", "By the fitted force constants, the lowest optical mode at Γ is 39 cm⁻¹, moving the atoms mostly perpendicular to c, with 83% of its kinetic energy on Sn and 17% on S (15% on S1); and the lowest mode of the waves that double the cell, at Z, is 20 cm⁻¹, moving the atoms mostly perpendicular to c, with 43% of its kinetic energy on Sn, 25% on S (16% on S2), 22% on Ca and 10% on F. Under 40 cm⁻¹ the fit can be off by tens of cm⁻¹, and can hide a weak instability. A mode can be low because its atoms are heavy, so these shares needn't show which atom is held most loosely.", "A separate calculation of its harmonic spectrum, by frozen waves, found no imaginary mode at its own wavevectors."]}, "run_times": {"this_property": ["Drawing of randomly displaced supercells: 1 s on 4 vCPUs (AMD EPYC).", "r²SCAN+rVV10 single point, 86 runs: from 14 s (30 atoms, 30 k-points) to 95 s (50 atoms, 54 k-points) on 16 vCPUs, summing to 55 min.", "phono3py and FourPhonon, phonon Boltzmann transport with three-phonon scattering and randomly sampled four-phonon processes, after a fit of force constants to given forces (10 atoms, 1,125 three-phonon q-points): 4.2 min on 16 vCPUs (AMD EPYC).", "Together these used 16 vCPU-hours."]}}